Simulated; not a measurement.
{"formula": "ScV6Ge6", "space_group": "P6/mmm", "property": "relaxed structure and formation energy", "method": {"name": "r²SCAN", "program": "dft", "known_error": "On alloys and other crystals with few anions or none in our tests, it missed measured formation enthalpies by 0.05 eV per atom and volumes by 1.5% on average. Its competing phases and elements may have used any of our builds. Put on one zero, their energies agreed within 0.13 meV per atom in nine of ten, but about one magnetic run in fifty ended in another state."}, "notes": ["A learned potential took the relaxation's first steps, and DFT finished it. No distortion of lower symmetry was looked for, except any that an order of spins or orbitals brings, so the crystal may be unstable against one.", "The hull is built from a list of measured and predicted phases of these elements, in the same method. Most of those were relaxed by a learned potential and then loosely by DFT, which in a few left the potential's cell as it was.", "In our tests the cohesive energies of 22 transition metals missed by 0.4 eV per atom on average, and a compound carries its elements' errors in proportion.", "The states at the Fermi level are averaged over about 0.1 eV.", "A label such as Ge1 counts that element's sites, in the structure's order.", "The formation energy is relative to hcp Sc (ferromagnetic in r²SCAN, unlike the real metal; the moments lower that metal by about 40 meV per Sc atom), bcc V and diamond Ge.", "Our list of phases has no other structure of this formula, so none was compared."], "values": {"formation_energy_eV_per_atom": -0.468, "energy_above_hull_meV_per_atom": 1, "cohesive_energy_eV_per_atom": 4.72, "band_gap_eV": 0.0, "states_at_fermi_level_per_eV_per_atom": 0.23, "unenhanced_sommerfeld_coefficient_mJ_per_K2_per_mol_of_atoms": 0.55, "density_g_per_cm3": 6.7, "volume_Å3_per_atom": 14.98, "magnetic_order": "none", "dimensions_of_bonding": 3, "is_polar": false, "nearest_neighbours_Å": {"V–Ge": 2.58, "Sc–Ge": 2.76}, "neighbours": {"Sc": "8 Ge (2 at 2.76 and 6 at 2.98 Å) and 12 V at 3.33 Å", "V": "6 Ge (4 at 2.58 and 2 at 2.66 Å), 4 V at 2.58 Å and 2 Sc at 3.33 Å [distorted icosahedron]", "Ge1": "6 V at 2.58 Å, 3 Sc at 2.98 Å and 3 Ge at 2.98 Å", "Ge2": "6 V at 2.58 Å and 3 Ge at 2.98 Å", "Ge3": "6 V at 2.66 Å, 1 Sc at 2.76 Å and 1 Ge at 2.91 Å"}, "lowest_mixture_of_other_formulas": [{"formula": "V5Ge3", "space_group": "I4/mcm", "share_of_atoms": 0.554, "formation_energy_eV_per_atom": -0.422, "structure_is_from": "the Materials Project"}, {"formula": "Sc2V3Ge4", "space_group": "Pnma", "share_of_atoms": 0.346, "formation_energy_eV_per_atom": -0.68, "structure_is_from": "the Materials Project"}, {"formula": "Ge", "share_of_atoms": 0.1}], "energy_above_that_mixture_meV_per_atom": 1}, "structure": {"cell": {"a": 5.167, "c": 8.423}, "sites": [["Sc", "1a", 0, 0, 0], ["V", "6i", 0.5, 0, 0.2501], ["Ge", "2c", "1/3", "2/3", 0], ["Ge", "2d", "1/3", "2/3", 0.5], ["Ge", "2e", 0, 0, 0.3271]], "relaxed_in": "r²SCAN", "before_relaxation": {"source": "a calculated one, made by putting other elements into a structure from the Materials Project or the Crystallography Open Database and relaxing it with the learned potential PET-OMat", "space_group": "P6/mmm", "cell": {"a": 5.197, "c": 8.512}, "sites": [["Sc", "1a", 0, 0, 0], ["V", "6i", 0.5, 0, 0.2499], ["Ge", "2c", "1/3", "2/3", 0], ["Ge", "2d", "1/3", "2/3", 0.5], ["Ge", "2e", 0, 0, 0.3226]]}}, "notes_on_the_results": {"notes": ["No lower state came from starting with parallel spins."]}, "run_times": {"relaxation_and_ground_state": ["The learned potential PET-OMat, first guess at the structure, which DFT may not use (13 atoms): 13 s on 4 vCPUs (AMD EPYC).", "r²SCAN single point, 5 runs (13 atoms): from 8 s (245 k-points, light settings) to 18 s (600 k-points) on 4 vCPUs (AMD EPYC), summing to 70 s.", "r²SCAN relaxation, 2 runs (13 atoms): 9 s (245 k-points, 5 steps) and 11 s (600 k-points, 3 steps) on 16 vCPUs (AMD EPYC).", "r²SCAN single point with band energies (13 atoms, 320 k-points, bands at 125 k-points): 10 s on 16 vCPUs (AMD EPYC).", "Together these used 14 vCPU-minutes."]}}